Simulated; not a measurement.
{"formula": "SrGa2As2", "space_group": "P2/m", "property": "pair of antisites", "of": {"defect": "Ga and Sr on each other's sites", "charge": 0}, "method": {"name": "r²SCAN supercell, relaxed in a fixed cell", "program": "dft", "known_error": "It wasn't checked against measurement; in our tests larger cells changed it by up to 0.52 eV, and may change it by more where the two atoms aren't neighbours or leave their sites."}, "notes": ["Two nearby atoms of unlike elements, from among As, Ga and Sr, were exchanged in a supercell of 60 atoms that repeats every 10.4 Å, and all atoms were relaxed in the fixed cell.", "Only the neutral defect was calculated, though in a crystal with a gap a charged one may cost less.", "An element's sites are numbered in the order in which the structure lists them."], "structure": {"cell": {"a": 9.621, "b": 4.056, "c": 12.559, "beta": 95.84}, "sites": [["Sr", "1a", 0, 0, 0], ["Sr", "1g", 0.5, 0, 0.5], ["Sr", "2n", 0.2011, 0.5, 0.2758], ["Ga", "2m", 0.1077, 0, 0.5633], ["Ga", "2m", 0.4, 0, 0.0533], ["Ga", "2n", 0.196, 0.5, 0.8238], ["Ga", "2n", 0.3932, 0.5, 0.7198], ["As", "2m", 0.0522, 0, 0.7576], ["As", "2m", 0.4504, 0, 0.2536], ["As", "2n", 0.244, 0.5, 0.0236], ["As", "2n", 0.2594, 0.5, 0.5343]], "relaxed_in": "r²SCAN", "starting_structure": "a calculated one from the Materials Project"}, "values": {"energy_to_exchange_two_nearby_atoms_eV": 1.78}, "ground_state": {"method": "r²SCAN", "program": "dft", "energy_above_hull_meV_per_atom": 0, "magnetic_order": "none"}, "notes_on_the_results": {"notes": ["The cheapest pair that stays exchanged is Ga4–Sr1 (5.79 Å), whose exchange takes 1.78 eV.", "The mean distance to the atoms that were nearest to each site goes from 2.50 to 3.27 Å with Sr on Ga4's site (1 Ga and 3 As, which end at 3.16 to 3.57 Å) and from 3.11 to 3.18 Å with Ga on Sr1's site (6 As, which end at 2.60 to 3.87 Å). Those atoms are each site's nearest before the swap, and needn't be so afterwards. The distances that shorten by 0.4 Å or more, to under 3.6 Å, are 1 Ga–Ga from 3.66 to 2.42 Å, 1 As–Sr from 3.93 to 3.18 Å, 1 Ga–Sr from 3.66 to 3.25 Å, 1 As–Sr from 4.21 to 3.28 Å, 1 As–Sr from 3.93 to 3.29 Å, 1 Ga–Sr from 4.06 to 3.35 Å and 7 more, which may include new bonds. In all, 2 Ga and 1 Sr move by 1.0 to 2.4 Å.", "The crystal's gap in r²SCAN is 0.59 eV, and the swap leaves 2.0 empty states in it, about 0.4 eV above the valence band (from 0.2 to 0.7 eV in this cell).", "A learned potential (PET-OMat) gave DFT its first guesses, and found no other low minimum by pushing the atoms around this pair, leaving aside any in which it goes back. Also relaxed: Ga3–Sr2 (5.62 Å), 0.23 eV higher; As4–Ga1 (2.55 Å), 0.59 eV higher; As2–Ga4 (2.53 Å), 0.60 eV higher; As1–Ga1 (2.55 Å), 0.60 eV higher; As4–Ga4 (2.54 Å), 0.67 eV higher; As3–Ga3 (2.50 Å), 0.67 eV higher; As1–Ga3 (2.55 Å), 0.68 eV higher; Ga2–Sr2 (5.60 Å), 0.84 eV higher; As2–Ga2 (2.51 Å), 0.85 eV higher; As3–Ga2 (2.53 Å), 0.86 eV higher; Ga1–Sr3 (4.31 Å), 0.88 eV higher; Ga2–Sr1 (3.84 Å), 0.90 eV higher; and 15 more. As2–Sr2 (3.08 Å), As4–Sr2 (3.14 Å), As3–Sr1 (3.09 Å) and As1–Sr3 (3.17 Å) don't count, since on relaxing one of the two atoms goes back to its own site. Further pairs were relaxed only with that potential, which puts As2–Ga3 (4.16 Å), As3–Ga4 (4.21 Å), As1–Ga4 (3.93 Å) and 21 more higher, though it can misrank them, but can't rule out As1–Sr2 (5.64 Å).", "The remaining notes are on the crystal's structure and ground state.", "At its size, the gap in r²SCAN is typically 20 to 40% too narrow, by our tests, and can be under half the real one."]}, "run_times": {"this_property": ["The learned potential PET-OMat, relaxations of a supercell with an antisite pair, 2 runs (60 atoms): 80 s (7 defect positions) and 1.9 min (49 defect positions) on 16 vCPUs.", "r²SCAN relaxation in a fixed cell, 22 runs (60 atoms, 8 k-points): from 33 s (5 steps) to 2.5 min (16 steps) on 16 vCPUs, summing to 25 min.", "r²SCAN relaxation in a fixed cell, 13 runs (60 atoms, 8 k-points): from 5 s (4 steps) to 10 s (25 steps) on one H100 GPU, summing to 77 s.", "r²SCAN single point, 8 runs (60 atoms): from 4 s (8 k-points, spin-polarised) to 12 s (36 k-points, spin-polarised) on one H100 GPU, summing to 46 s.", "r²SCAN single point, 53 runs: from 18 s (20 atoms, 24 k-points) to 9.6 min (60 atoms, 8 k-points, spin-polarised) on 4 vCPUs, summing to 3.4 h.", "r²SCAN single point, 7 runs (60 atoms, 8 k-points, spin-polarised): 61 s to 6.1 min each on 16 vCPUs, summing to 15 min.", "Together these used 25 vCPU-hours and 2.1 min of an H100.", "Its runs, timed or not, include those on the perfect crystal."]}}